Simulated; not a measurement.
{"formula": "GdBiO4", "space_group": "C2/c", "property": "band gap and magnetic moments under pressure", "method": {"name": "r²SCAN, from cells of slightly less and more volume with the shape and atoms relaxed, at 0 K", "program": "dft", "known_error": "In our tests of r²SCAN on nine mostly stiff crystals without moments, the gap's dE/d ln V was on average 1.0 eV from the measured one and its dE/dP 7 meV per GPa, though a soft crystal's error per GPa can be many times that, and those tests say nothing of a magnet's slopes."}, "notes": ["The slopes leave out spin–orbit coupling, which can change them.", "The remaining notes are on the crystal's structure and ground state.", "The gap in r²SCAN is typically 20 to 30% too narrow, by our tests.", "r²SCAN can choose the wrong magnetic order, or give one to a crystal that really has none."], "structure": {"cell": {"a": 7.266, "b": 11.217, "c": 5.268, "beta": 130.63}, "sites": [["Gd", "4e", 0, 0.1359, 0.25], ["Bi", "4e", 0, 0.6015, 0.25], ["O", "8f", 0.1711, 0.2831, 0.6674], ["O", "8f", 0.2429, 0.4719, 0.2311]], "relaxed_in": "r²SCAN", "starting_structure": "a guess, made by putting other elements into another crystal's structure, and relaxing or resizing it with learned potentials"}, "values": {"gap_slope_with_pressure_meV_per_GPa": 15.1, "gap_slope_with_log_volume_eV": -2.03, "least_direct_gap_slope_with_log_volume_eV": -2.28, "log_moment_slope_with_log_volume": 0.02, "hydrostatic_bulk_modulus_GPa": 135}, "ground_state": {"method": "r²SCAN", "program": "dft", "energy_above_hull_meV_per_atom": 6, "band_gap_eV": 1.19, "band_gap_with_spin_orbit_eV": 1.22, "magnetic_order": "antiferromagnetic"}, "notes_on_the_results": {"notes": ["With 2% less and more volume (steps of 0.02 in ln V), and the shape and atoms relaxed, in the same magnetic order, the pressure changes by +2.81 and −2.57 GPa, which is a bulk modulus of 135 GPa. Each 1% of volume changes a by 0.23%, b by 0.44% and c by 0.23%, and the angles too.", "The r²SCAN gap changes by +41 meV when squeezed and by −40 meV when stretched, so dE/d ln V is −2.03 eV and dE/dP is 15.1 meV per GPa.", "The least direct gap changes by +46 meV when squeezed and by −45 meV when stretched, so its dE/d ln V is −2.28 eV and its dE/dP is 16.9 meV per GPa.", "The integral of the spin density's size, which is 1.18 μB per atom, changes by −0.04% when squeezed and by +0.04% when stretched, so d ln m/d ln V is 0.02.", "The remaining notes are on the crystal's structure and ground state.", "The crystal lies 6 meV per atom above another structure of this formula, one built by analogy with a form of PrBiO₄, in space group P2_1/c."]}, "run_times": {"this_property": ["r²SCAN relaxation in a fixed cell, 9 runs (12 atoms, 224 k-points, spin-polarised): from 27 s (2 steps) to 61 s (5 steps) on 16 vCPUs (AMD EPYC), summing to 6.6 min.", "r²SCAN single point with band energies, 3 runs (12 atoms, 224 k-points, spin-polarised): from 21 s (bands at 44 k-points) to 27 s (bands at 68 k-points) on 16 vCPUs (AMD EPYC), summing to 71 s.", "Together these used 2.1 vCPU-hours."]}}